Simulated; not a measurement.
{"formula": "NiWO4", "space_group": "P2/c", "property": "the band gap in LAK, TASK, mTASK or HLE17, semilocal stand-ins for a hybrid", "method": {"name": "a meta-GGA made for gaps, starting from the crystal as relaxed in r²SCAN+U (U = 2.4 eV on Ni and 3 eV on W)", "program": "VASP 6.6.1", "settings": {"functional": "LAK"}, "run_in": "LAK", "in_general": "Each meta-GGA is self-consistent on the ground state's structure and magnetic order, without spin–orbit coupling. In our tests against measured gaps, mean errors for s–p semiconductors and wide-gap insulators were: TASK +0.1 and −0.5 eV, mTASK +0.4 and +0.5, LAK −0.2 and −2.4, HLE17 −0.3 and −1.7, and r²SCAN −0.6 and −2.5. All were low for oxides with empty d shells, and TASK averaged −0.7 in oxides and fluorides. VASP gives the levels, and our own scripts find the band edges. Any check in GPAW calls Libxc through a wrapper of our own for LAK and HLE17, and makes some of its PAW files afresh."}, "structure": {"cell": {"a": 4.611, "b": 5.674, "c": 4.918, "beta": 89.97}, "sites": [["Ni", "2e", 0, 0.1581, 0.25], ["W", "2f", 0.5, 0.6799, 0.25], ["O", "4g", 0.2421, 0.1227, 0.5967], ["O", "4g", 0.2809, 0.392, 0.068]], "relaxed_in": "r²SCAN+U (U = 2.4 eV on Ni and 3 eV on W)", "starting_structure": "a measured one from the Crystallography Open Database"}, "values": {"band_gap_in_LAK_in_eV": 2.55, "excess_of_the_least_direct_gap_over_the_band_gap_in_LAK_in_eV": 0.1}, "notes_on_the_results": {"notes": ["Band gap in LAK, by VASP, on the structure and in the magnetic order that r²SCAN+U gave: 2.55 eV, indirect. The least direct gap is 2.65 eV. That is in the zone of the magnetic cell, which is twice as large as the crystal's primitive cell and folds its bands.", "Band gap in r²SCAN+U itself, by our DFT code in the ground state: 3.14 eV, indirect.", "Moments within atomic spheres in LAK: Ni 1.68 μB (r²SCAN+U has 1.70)."]}, "run_times": {"this_calculation": ["VASP, LAK ground state and band-edge search, including its r²SCAN start (24 atoms, 36 k-points, spin-polarised): 65 min on 16 vCPUs (AMD EPYC)."]}}